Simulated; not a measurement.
{"formula": "BaPuF5", "space_group": "P4/mmm", "property": "band gap", "method": {"name": "HSE06, without phonons or spin–orbit coupling", "program": "dft", "known_error": "We have no test on such magnets, and in our tests on four magnetic dioxides of actinides HSE06 missed the measured gap by 0.3 eV on average."}, "notes": ["Whether the gap is direct is judged in the zone of the magnetic cell, which is twice as large as the crystal's primitive cell and folds its bands.", "HSE06 with spin–orbit coupling isn't set up here for magnets.", "Spin–orbit coupling, which is left out, splits a partly filled f shell, and may change this gap markedly.", "The remaining notes are on the crystal's structure and ground state.", "A partly filled 5f shell has several states in r²SCAN, and a calculation can end in one that is up to 0.1 eV per atom above the lowest, with another gap and another ranking of the magnetic orders.", "r²SCAN puts the filled 5f levels of plutonium too high and the empty ones too low, so the real gap may be much wider than r²SCAN's, as it was by 1.5 to 2 eV in our tests of three dioxides.", "The ground state's two gaps alone don't show whether spin–orbit coupling has inverted the bands.", "r²SCAN can choose the wrong magnetic order, or give one to a crystal that really has none."], "caution": "Some of these results are doubtful; see the notes after them.", "values": {"band_gap_eV": 3.63, "gap_type": "indirect", "least_direct_gap_eV": 3.67, "band_gap_with_spin_orbit_eV": null}, "structure": {"cell": {"a": 4.012, "c": 6.556}, "sites": [["Ba", "1a", 0, 0, 0], ["Pu", "1d", 0.5, 0.5, 0.5], ["F", "1c", 0.5, 0.5, 0], ["F", "4i", 0, 0.5, 0.3024]], "relaxed_in": "r²SCAN", "starting_structure": "a calculated one from the Alexandria database"}, "ground_state": {"method": "r²SCAN", "program": "dft", "energy_above_hull_meV_per_atom": 8, "band_gap_eV": 0.7, "band_gap_with_spin_orbit_eV": 0.17, "magnetic_order": "antiferromagnetic"}, "notes_on_the_results": {"notes": ["HSE06's state is the lower of two that were found with the d or f orbitals filled differently, by 5 meV per atom.", "The remaining notes are on the crystal's structure and ground state.", "The ground state's moments on plutonium are the spins alone, without the orbital moments that spin–orbit coupling brings. The real moments on plutonium, and their order, may be quite different, or they may vanish."]}, "run_times": {"this_property": ["HSE06 single point with band energies, 2 runs (14 atoms, 32 k-points, bands at 1 k-point, spin-polarised): 2.0 to 3.0 min each on 16 vCPUs (Intel Xeon).", "PBEsol+U single point, 2 runs (14 atoms, 3×3×3 k-mesh, spin-polarised): 7 to 13 s each on 4 vCPUs (AMD EPYC).", "PBEsol+U search for the lowest filling of the orbitals (14 atoms, 3×3×3 k-mesh, spin-polarised, light settings): 48 s on 4 vCPUs (AMD EPYC).", "Together these used 83 vCPU-minutes."]}}